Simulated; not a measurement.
{"formula": "HfTi3N4", "space_group": "Cmmm", "property": "optical response and colour of a metal", "method": {"name": "r²SCAN", "program": "dft", "known_error": "In our tests on 21 metals, its reflectance near 633 nm missed the measured one by 4 percentage points in the median, but by 19 to 28 in copper, TiN and AuAl₂, and in an earlier test by 38 in VN."}, "notes": ["The spectrum is that of independent particles, without local fields or spin–orbit coupling. The free electrons' damping isn't calculated, but taken as 0.1 eV. The transitions between bands are smeared by 0.1 eV, and their lifetimes, which would smooth peaks and dips, are left out.", "A reflectance is a flat surface's at normal incidence, and the colour is that of its mirror reflection in daylight. They and ε are means over polarisations. The film is free-standing and has that mean ε, and the sunlight is AM1.5G. The sphere is far smaller than the wavelength, and a value for a range is a mean over photon energy. The dip is the lowest clear local minimum from 390 to 750 nm, and its place is only rough.", "The lowest plasmon is taken as the first energy at which ε₁ rises through zero with an ε₂ under 2, or under 5 if that zero is sharp. The strongest peak of energy loss can lie far higher."], "structure": {"cell": {"a": 6.098, "b": 8.631, "c": 3.06}, "sites": [["Hf", "2a", 0, 0, 0], ["Ti", "2b", 0.5, 0, 0], ["Ti", "4f", 0.25, 0.25, 0.5], ["N", "4h", 0.2571, 0, 0.5], ["N", "4i", 0, 0.2537, 0]], "relaxed_in": "r²SCAN", "starting_structure": "a calculated one from the Alexandria database"}, "values": {"unscreened_plasma_energy_of_free_electrons_eV": 6.98, "least_unscreened_plasma_energy_over_polarisations_eV": 6.78, "polarisation_of_plasmon_and_onset": "none, as they are those of the mean ε", "lowest_plasmon_eV": 2.82, "interband_onset_eV": null, "width_of_clear_window_above_plasmon_eV": 0.0, "reflectance_percent": {"450 nm": 27, "550 nm": 76, "633 nm": 86, "650 nm": 87}, "permittivity_at_633_nm": {"ε1": -9.8, "ε2": 2.6}, "dip_in_reflectance": {"wavelength_nm": 410, "reflectance_percent": 10}, "interband_ε2": {"0.5 eV": 42, "0.75 eV": 10, "1 eV": 5.1, "1.25 eV": 3.8, "1.5 eV": 2.8, "2 eV": 2.0, "3 eV": 1.7, "5 eV": 6.1}, "plasmonic_quality_−ε1/ε2_at_633_nm": 3.7, "colour_CIELAB": {"L*": 89, "a*": -7, "b*": 45, "C*": 45}, "sunlight_absorbed_by_an_opaque_piece_percent": 22, "daylight_through_a_10_nm_film_percent": 70, "width_of_hyperbolic_range_eV": 0.0, "absorption_of_a_small_sphere_in_water_um2_per_um3": {"400 to 700 nm": 49, "700 to 1350 nm": 1.6}, "mean_interband_ε2_from_800_to_2500_nm": 8.9}, "ground_state": {"method": "r²SCAN", "program": "dft", "energy_above_hull_meV_per_atom": 31, "magnetic_order": "none"}, "notes_on_the_results": {"notes": ["The free electrons' plasma energy is 6.98 eV (6.8 along a, 7.0 along b and 7.1 along c). With the transitions between bands, the lowest plasmon lies at 2.82 eV, where the mean ε₁ rises through zero and ε₂, with the free electrons' part, is 1.8. By axis, the lowest plasmons are: 2.85 eV along a, 2.79 eV along b and 2.82 eV along c.", "The mean ε₂ of the transitions between bands is already over 1 at 0.3 eV, the lowest energy that is looked at, so no onset is given. It is over 1 at the plasmon, so no clear window, in which it would stay under 1, opens there.", "At 633 nm, depending on the polarisation, it reflects 84% along a, 88% along b and 87% along c, a contrast of 5 points by the unrounded values.", "Between 0.5 and 5 eV, a small sphere of it in water absorbs with its most prominent peak at 2.43 eV, where its cross-section for each volume is 129 μm² per μm³ and ε is −3.2 + 1.8i for the polarisation that absorbs most. The sphere's plasmon needs ε₁ near −3.5 and a small ε₂.", "From 2.79 eV to 2.85 eV, ε₁ is negative for one polarisation and positive for another. But to count as hyperbolic it has to be larger in size than ε₂ in both, and no such range is 0.05 eV wide. Within that stretch it comes nearest at 2.82 eV, where ε is −0.26 + 2.0i along a, 0.25 + 1.8i along b and 0.00 + 1.7i along c."]}, "run_times": {"this_property": ["r²SCAN single point with independent-particle optics (8 atoms, 686 k-points, 48 empty bands): 18 min on 4 vCPUs (AMD EPYC)."]}}